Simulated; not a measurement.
{"material": "amorphous Sc₁O₁.₂₉N₀.₁₄ on monolayer MoS₂", "family": "amorphous insulators on monolayer channels", "design": {"channel": "MoS2", "host": "Sc", "guest": null, "share": 0.2, "nitrogen": 0.1}, "what": "one periodic stack of amorphous Sc₁O₁.₂₉N₀.₁₄ and monolayer MoS₂, with two interfaces", "formula": "Mo12Sc49H8N7O67S24", "method": "A stack is periodic, with one perfect trigonal prismatic sheet of 12 formula units between the two faces of a film of the insulator. The film was melted and quenched alone by the learned potential PET-MAD, with every mass set to 25 u, and four hydrogens on each face, which extra anions balance (two H₂O in an oxide). Restraints kept it within 21 Å, the anions apart, and each hydrogen on an anion near its face. That potential, with D3's dispersion, laid the sheet on the film and set the stack's height. Then r²SCAN+rVV10 relaxed its atoms for up to about eight steps at Γ, and r²SCAN at one other k-point lined up the sheet and the film's middle by the potentials at their atoms. The insulator's edges are medians over 6 cells of the glass alone, which PET-MAD quenched and r²SCAN relaxed. They are from PBE0 with 1/ε∞ of exact exchange, in one snapshot of PET-MAD's zero-point and 300 K vibrations. The sheet is cut from the 2H crystal, as r²SCAN+rVV10 relaxes that. Its edges are the free sheet's in HSE06, each moved as spin–orbit coupling moves r²SCAN's. The code is our DFT code, but for the crystal, the spin–orbit shifts and the glass's ε∞, which are VASP's.", "check_against_measurements": {"summary": "This method failed its check, against 20 barriers for holes by photoemission on MoS₂ and WS₂ of one or more layers. A change of insulator was 1.31 eV off (root mean square), where 0.5 was allowed and predicting no change gives 1.28. The values were 1.0 eV off, and the worst, one each of TiO₂ and ZnO, 2.5 eV. Three changes of channel on silica were 0.95 eV off, against 0.57. Six conduction edges by internal photoemission were from 0.4 eV too low to 1.4 eV too high. These figures are from before hydrogen was tethered to the anions in the melt. The channel's gap, which the barrier for electrons subtracts, is unchecked, as are the density, the permittivity and the bonds.", "properties": {}}, "caveats": ["The barriers rest on the dipoles of the film's faces, which the potential and the assumed amount of hydrogen set, and the standard errors leave that out. The potential feels no long-range field, and nothing keeps a film unpolarised. So a stack's barriers are for the film's middle, between faces whose own can differ by 2 eV. An insulator that is grown on a sheet may meet it quite differently, and its screening of the sheet's gap isn't included.", "A stack has a gap if r²SCAN gives it over 0.3 eV at its one k-point. The others are averaged in, and the mean is unsound if they are the majority.", "By our own rule, a cell is partly crystallised if its cations' strongest Bragg peak is over half a perfect crystal's. Glassy ones have 0.15 to 0.4 of it, and some lie between.", "The hybrid's gaps of these glasses can miss those of real films by about 2 eV either way. Silica's is 9.9 eV against a measured 8.9 (Afanas'ev and Stesmans, 2000).", "The quick quench leaves defects in some films, such as molecules of water, or silicon with under four anions."], "this_stack": {"electron_barrier_ev": 2.698, "hole_barrier_ev": 0.269, "r2scan_gap_at_one_k_point_ev": 1.212}, "mean_of_all_stacks": {"electron_barrier_ev": 2.758, "hole_barrier_ev": 0.209, "percent_with_a_gap": 100.0}, "partly_crystallised": false, "strongest_bragg_peak_of_the_cations": 0.288, "closest_pair_across_without_hydrogen": {"atoms": "S–O", "angstrom": 2.94}, "hydrogens_on_no_anion": 0, "oxygens_with_two_or_more_hydrogens": 0, "quench_ps": 14.7, "structure_from_learned_potential": {"lattice_angstrom": [[11.0, 0.0, 0.0], [-5.5, 9.526, 0.0], [0.0, 0.0, 23.461]], "sites_fractional": [["Mo", 0.1803, 0.6776, 0.0553], ["S", 0.8488, 0.3438, 0.9881], ["S", 0.845, 0.344, 0.1208], ["Mo", 0.3479, 0.0112, 0.054], ["S", 0.0161, 0.6768, 0.9875], ["S", 0.0128, 0.6782, 0.1204], ["Mo", 0.1803, 0.1752, 0.0536], ["S", 0.8494, 0.844, 0.9855], ["S", 0.8473, 0.8427, 0.1185], ["Mo", 0.3478, 0.512, 0.0542], ["S", 0.0149, 0.1779, 0.9877], ["S", 0.0117, 0.1727, 0.1192], ["Mo", 0.5151, 0.8445, 0.0528], ["S", 0.1765, 0.5076, 0.9913], ["S", 0.1809, 0.5115, 0.1219], ["Mo", 0.5168, 0.3442, 0.0524], ["S", 0.1819, 0.0109, 0.9872], ["S", 0.1804, 0.01, 0.12], ["Mo", 0.6824, 0.6778, 0.0514], ["S", 0.3469, 0.3445, 0.9873], ["S", 0.3498, 0.3436, 0.1182], ["Mo", 0.8464, 0.0086, 0.0524], ["S", 0.5125, 0.6765, 0.9863], ["S", 0.5195, 0.6805, 0.1181], ["Mo", 0.6807, 0.177, 0.0536], ["S", 0.3465, 0.8445, 0.9889], ["S", 0.3498, 0.8455, 0.1206], ["Mo", 0.8482, 0.511, 0.0534], ["S", 0.5145, 0.1758, 0.9866], ["S", 0.515, 0.1783, 0.1199], ["Mo", 0.0149, 0.8438, 0.053], ["S", 0.6825, 0.5101, 0.9856], ["S", 0.6824, 0.5136, 0.1182], ["Mo", 0.012, 0.3424, 0.0557], ["S", 0.6806, 0.0114, 0.9864], ["S", 0.681, 0.0101, 0.1194], ["O", 0.8247, 0.2724, 0.8328], ["O", 0.3438, 0.2268, 0.7347], ["O", 0.5583, 0.0909, 0.7891], ["O", 0.9398, 0.7681, 0.2956], ["N", 0.3097, 0.1755, 0.5933], ["O", 0.3599, 0.983, 0.3693], ["N", 0.2098, 0.6327, 0.6287], ["Sc", 0.4204, 0.6501, 0.8193], ["Sc", 0.7483, 0.4873, 0.6797], ["O", 0.3538, 0.4813, 0.7644], ["Sc", 0.8758, 0.8626, 0.5038], ["O", 0.7782, 0.8788, 0.2543], ["O", 0.1113, 0.4305, 0.728], ["O", 0.0086, 0.2332, 0.4817], ["Sc", 0.029, 0.8993, 0.3635], ["O", 0.046, 0.0394, 0.5373], ["Sc", 0.0269, 0.3879, 0.8089], ["Sc", 0.6765, 0.1783, 0.6611], ["O", 0.5889, 0.4153, 0.2322], ["N", 0.3006, 0.6333, 0.8847], ["O", 0.2577, 0.4875, 0.3407], ["Sc", 0.3929, 0.9869, 0.4572], ["O", 0.0204, 0.2431, 0.3742], ["O", 0.1864, 0.6901, 0.2872], ["Sc", 0.1317, 0.2008, 0.5989], ["O", 0.0767, 0.7578, 0.3873], ["O", 0.9013, 0.4894, 0.5959], ["O", 0.8015, 0.8266, 0.7336], ["Sc", 0.567, 0.0407, 0.3467], ["Sc", 0.5816, 0.7534, 0.2771], ["Sc", 0.5361, 0.2011, 0.556], ["Sc", 0.1908, 0.284, 0.7298], ["O", 0.4787, 0.9961, 0.6615], ["Sc", 0.3544, 0.1135, 0.8031], ["Sc", 0.6254, 0.4301, 0.3115], ["Sc", 0.7958, 0.5669, 0.5459], ["O", 0.722, 0.493, 0.7623], ["O", 0.0556, 0.517, 0.3885], ["O", 0.9903, 0.1663, 0.7738], ["Sc", 0.8189, 0.086, 0.4253], ["Sc", 0.7373, 0.7963, 0.815], ["Sc", 0.9048, 0.3321, 0.5279], ["Sc", 0.8908, 0.3178, 0.3479], ["O", 0.396, 0.3368, 0.3162], ["O", 0.8195, 0.6706, 0.6244], ["O", 0.5871, 0.8518, 0.8041], ["Sc", 0.1507, 0.7377, 0.7538], ["Sc", 0.8867, 0.0242, 0.7044], ["O", 0.2865, 0.9447, 0.7466], ["Sc", 0.6905, 0.9789, 0.57], ["O", 0.5725, 0.2328, 0.3484], ["O", 0.0805, 0.1191, 0.6737], ["Sc", 0.0484, 0.1331, 0.8562], ["O", 0.0134, 0.7605, 0.5276], ["O", 0.5178, 0.3009, 0.8258], ["O", 0.6075, 0.6171, 0.3214], ["Sc", 0.3867, 0.1982, 0.3865], ["Sc", 0.3507, 0.0942, 0.6707], ["O", 0.496, 0.8099, 0.5542], ["O", 0.3761, 0.4637, 0.5493], ["O", 0.4156, 0.5954, 0.2356], ["O", 0.1748, 0.093, 0.3549], ["O", 0.7108, 0.6696, 0.5039], ["Sc", 0.2899, 0.776, 0.3589], ["Sc", 0.6949, 0.3566, 0.4267], ["O", 0.5818, 0.6093, 0.8304], ["Sc", 0.7436, 0.0714, 0.8094], ["O", 0.0373, 0.3327, 0.5949], ["Sc", 0.3239, 0.5837, 0.6939], ["O", 0.4542, 0.6149, 0.4414], ["Sc", 0.4503, 0.3859, 0.6182], ["O", 0.2737, 0.3935, 0.6506], ["Sc", 0.0042, 0.4465, 0.6629], ["Sc", 0.1178, 0.1364, 0.4537], ["O", 0.8167, 0.3437, 0.7069], ["Sc", 0.5159, 0.4979, 0.4893], ["O", 0.3895, 0.9833, 0.5432], ["Sc", 0.688, 0.3071, 0.7917], ["O", 0.1166, 0.5086, 0.5004], ["N", 0.0393, 0.6006, 0.8237], ["Sc", 0.1438, 0.4143, 0.4274], ["O", 0.741, 0.9391, 0.4939], ["O", 0.2029, 0.894, 0.6265], ["Sc", 0.9934, 0.6179, 0.3192], ["Sc", 0.1803, 0.2665, 0.3242], ["O", 0.9352, 0.9533, 0.4249], ["Sc", 0.0633, 0.6408, 0.4602], ["O", 0.7961, 0.9336, 0.6251], ["Sc", 0.442, 0.5107, 0.371], ["O", 0.8081, 0.4604, 0.348], ["O", 0.7233, 0.0526, 0.7212], ["N", 0.1832, 0.3207, 0.241], ["O", 0.121, 0.3347, 0.8629], ["Sc", 0.2019, 0.9883, 0.5497], ["Sc", 0.0318, 0.7077, 0.6198], ["Sc", 0.3662, 0.8363, 0.6081], ["O", 0.9961, 0.6284, 0.6982], ["O", 0.5564, 0.4298, 0.4113], ["O", 0.8394, 0.9801, 0.8553], ["Sc", 0.6823, 0.7373, 0.6634], ["N", 0.7167, 0.1768, 0.5718], ["O", 0.4813, 0.833, 0.3217], ["O", 0.5926, 0.4105, 0.547], ["O", 0.7682, 0.1097, 0.3377], ["Sc", 0.4095, 0.4093, 0.2296], ["O", 0.8564, 0.4893, 0.4809], ["O", 0.1855, 0.0777, 0.8421], ["O", 0.9781, 0.4299, 0.2694], ["O", 0.8113, 0.2615, 0.4328], ["Sc", 0.2235, 0.5037, 0.5696], ["Sc", 0.2156, 0.5293, 0.2602], ["Sc", 0.5199, 0.447, 0.7735], ["O", 0.3198, 0.7155, 0.7577], ["O", 0.2398, 0.0446, 0.4619], ["O", 0.5216, 0.1997, 0.4651], ["O", 0.2793, 0.3232, 0.4246], ["Sc", 0.492, 0.9118, 0.738], ["O", 0.5719, 0.529, 0.6812], ["N", 0.5633, 0.2766, 0.65], ["O", 0.304, 0.7693, 0.4485], ["Sc", 0.5127, 0.7997, 0.4707], ["O", 0.5062, 0.7594, 0.6747], ["O", 0.5801, 0.9823, 0.4272], ["H", 0.9246, 0.393, 0.2347], ["H", 0.882, 0.7925, 0.2715], ["H", 0.824, 0.9793, 0.2515], ["H", 0.1128, 0.2602, 0.2107], ["H", 0.0914, 0.632, 0.8617], ["H", 0.2315, 0.5326, 0.896], ["H", 0.9417, 0.5883, 0.8294], ["H", 0.2882, 0.7021, 0.9089]]}, "structure_after_r2scan": {"lattice_angstrom": [[11.0, 0.0, 0.0], [-5.5, 9.526, 0.0], [0.0, 0.0, 23.461]], "sites_fractional": [["Mo", 0.2048, 0.6387, 0.055], ["S", 0.8713, 0.3033, 0.9878], ["S", 0.87, 0.3046, 0.1214], ["Mo", 0.3716, 0.9724, 0.0553], ["S", 0.0391, 0.6385, 0.9876], ["S", 0.0369, 0.6382, 0.1209], ["Mo", 0.2045, 0.1379, 0.0551], ["S", 0.872, 0.8044, 0.9866], ["S", 0.8711, 0.8036, 0.1203], ["Mo", 0.3714, 0.4716, 0.056], ["S", 0.0384, 0.1375, 0.9876], ["S", 0.035, 0.1342, 0.1208], ["Mo", 0.5379, 0.8043, 0.055], ["S", 0.2035, 0.4686, 0.9907], ["S", 0.2019, 0.4718, 0.1216], ["Mo", 0.5389, 0.3057, 0.055], ["S", 0.206, 0.9728, 0.9882], ["S", 0.2037, 0.9707, 0.1215], ["Mo", 0.7058, 0.6372, 0.0533], ["S", 0.3714, 0.3057, 0.9888], ["S", 0.3718, 0.3048, 0.1223], ["Mo", 0.8701, 0.9697, 0.0537], ["S", 0.5362, 0.6368, 0.988], ["S", 0.5428, 0.6388, 0.1208], ["Mo", 0.7039, 0.1378, 0.0544], ["S", 0.3721, 0.8064, 0.9888], ["S", 0.3718, 0.8055, 0.1218], ["Mo", 0.8715, 0.4711, 0.0538], ["S", 0.5374, 0.1386, 0.9881], ["S", 0.5388, 0.1391, 0.1218], ["Mo", 0.0383, 0.8052, 0.054], ["S", 0.7043, 0.4696, 0.987], ["S", 0.7073, 0.4726, 0.1205], ["Mo", 0.0363, 0.3027, 0.0553], ["S", 0.7029, 0.9704, 0.9876], ["S", 0.7048, 0.9717, 0.1207], ["O", 0.857, 0.2953, 0.8277], ["O", 0.3334, 0.2395, 0.7363], ["O", 0.5952, 0.1231, 0.7749], ["O", 0.898, 0.7595, 0.308], ["N", 0.3149, 0.1925, 0.5898], ["O", 0.344, 0.9908, 0.3676], ["N", 0.1989, 0.6558, 0.6409], ["Sc", 0.43, 0.6737, 0.8183], ["Sc", 0.7521, 0.5096, 0.6828], ["O", 0.3668, 0.5107, 0.7643], ["Sc", 0.8376, 0.8873, 0.5235], ["O", 0.7466, 0.865, 0.2433], ["O", 0.1131, 0.4498, 0.7338], ["O", 0.0543, 0.2801, 0.4972], ["Sc", 0.9947, 0.8978, 0.3751], ["O", 0.039, 0.0553, 0.5384], ["Sc", 0.0677, 0.4422, 0.8188], ["Sc", 0.6778, 0.2031, 0.6635], ["O", 0.5729, 0.4085, 0.2337], ["N", 0.2522, 0.6031, 0.8721], ["O", 0.2529, 0.4944, 0.3381], ["Sc", 0.3757, 0.9957, 0.4565], ["O", 0.0255, 0.2563, 0.3874], ["O", 0.1629, 0.6907, 0.2885], ["Sc", 0.1468, 0.2485, 0.5832], ["O", 0.0609, 0.7642, 0.3895], ["O", 0.8914, 0.4993, 0.5978], ["O", 0.8096, 0.8417, 0.7262], ["Sc", 0.5521, 0.049, 0.3447], ["Sc", 0.5517, 0.7576, 0.2707], ["Sc", 0.5248, 0.2107, 0.5574], ["Sc", 0.1854, 0.3027, 0.7267], ["O", 0.4898, 0.0098, 0.6516], ["Sc", 0.3619, 0.1255, 0.8], ["Sc", 0.614, 0.4259, 0.3139], ["Sc", 0.7888, 0.5818, 0.5446], ["O", 0.7269, 0.5163, 0.7664], ["O", 0.0563, 0.5275, 0.3938], ["O", 0.9864, 0.145, 0.7623], ["Sc", 0.7725, 0.0726, 0.4307], ["Sc", 0.7471, 0.8104, 0.8081], ["Sc", 0.9055, 0.3517, 0.5361], ["Sc", 0.8981, 0.3279, 0.3608], ["O", 0.3813, 0.332, 0.3197], ["O", 0.8133, 0.6827, 0.6226], ["O", 0.6044, 0.8739, 0.796], ["Sc", 0.1646, 0.7593, 0.7418], ["Sc", 0.9002, 0.0347, 0.6877], ["O", 0.309, 0.9671, 0.7401], ["Sc", 0.6419, 0.9753, 0.5852], ["O", 0.5563, 0.2374, 0.3525], ["O", 0.0895, 0.1614, 0.6606], ["Sc", 0.059, 0.1251, 0.8437], ["O", 0.0107, 0.7682, 0.5307], ["O", 0.5251, 0.3088, 0.8246], ["O", 0.56, 0.5975, 0.3057], ["Sc", 0.3607, 0.1922, 0.3866], ["Sc", 0.3476, 0.1162, 0.6695], ["O", 0.4281, 0.7678, 0.5566], ["O", 0.3445, 0.449, 0.5462], ["O", 0.3898, 0.6133, 0.2268], ["O", 0.1406, 0.0869, 0.3565], ["O", 0.6909, 0.6834, 0.5095], ["Sc", 0.2737, 0.7841, 0.3583], ["Sc", 0.6843, 0.3615, 0.4299], ["O", 0.5861, 0.6309, 0.8319], ["Sc", 0.7825, 0.0997, 0.7946], ["O", 0.0456, 0.3695, 0.6002], ["Sc", 0.3325, 0.6068, 0.6962], ["O", 0.4165, 0.6087, 0.443], ["Sc", 0.4516, 0.402, 0.6194], ["O", 0.2877, 0.4307, 0.6508], ["Sc", 0.0055, 0.4663, 0.6671], ["Sc", 0.0963, 0.1475, 0.4532], ["O", 0.8155, 0.3652, 0.7102], ["Sc", 0.5027, 0.5027, 0.4905], ["O", 0.3801, 0.9908, 0.5415], ["Sc", 0.7105, 0.3326, 0.7933], ["O", 0.122, 0.5414, 0.5068], ["N", 0.0432, 0.6424, 0.8148], ["Sc", 0.1631, 0.443, 0.4379], ["O", 0.6911, 0.9416, 0.5045], ["O", 0.1904, 0.9121, 0.6281], ["Sc", 0.9755, 0.6207, 0.3248], ["Sc", 0.1668, 0.2699, 0.327], ["O", 0.901, 0.9648, 0.4344], ["Sc", 0.0556, 0.6564, 0.4642], ["O", 0.788, 0.9252, 0.6083], ["Sc", 0.4312, 0.5115, 0.3724], ["O", 0.797, 0.4542, 0.3519], ["O", 0.7387, 0.0645, 0.7038], ["N", 0.1802, 0.3279, 0.2424], ["O", 0.1465, 0.3259, 0.8443], ["Sc", 0.1887, 0.0024, 0.5491], ["Sc", 0.0206, 0.7194, 0.6192], ["Sc", 0.3397, 0.8516, 0.6091], ["O", 0.9817, 0.646, 0.6988], ["O", 0.5708, 0.4643, 0.4112], ["O", 0.8494, 0.9904, 0.8505], ["Sc", 0.6804, 0.7449, 0.6613], ["N", 0.7121, 0.1864, 0.5748], ["O", 0.4642, 0.8432, 0.3183], ["O", 0.5856, 0.423, 0.5473], ["O", 0.7571, 0.1201, 0.3458], ["Sc", 0.4115, 0.4357, 0.239], ["O", 0.8483, 0.5015, 0.4813], ["O", 0.1929, 0.0597, 0.843], ["O", 0.968, 0.4233, 0.277], ["O", 0.8075, 0.2656, 0.4435], ["Sc", 0.2415, 0.5498, 0.5734], ["Sc", 0.1954, 0.5309, 0.2614], ["Sc", 0.5222, 0.4605, 0.7762], ["O", 0.3364, 0.7432, 0.759], ["O", 0.2189, 0.0478, 0.4597], ["O", 0.5033, 0.2101, 0.4654], ["O", 0.2817, 0.327, 0.4227], ["Sc", 0.5085, 0.9325, 0.7324], ["O", 0.575, 0.5433, 0.6844], ["N", 0.5552, 0.2913, 0.6519], ["O", 0.2892, 0.781, 0.4469], ["Sc", 0.4788, 0.7966, 0.4749], ["O", 0.5141, 0.7801, 0.6696], ["O", 0.5561, 0.9822, 0.4256], ["H", 0.9041, 0.3675, 0.247], ["H", 0.8466, 0.7813, 0.2793], ["H", 0.8043, 0.9558, 0.2266], ["H", 0.1164, 0.2605, 0.2119], ["H", 0.0661, 0.6905, 0.8534], ["H", 0.2532, 0.5312, 0.899], ["H", 0.9442, 0.6219, 0.8043], ["H", 0.2388, 0.6726, 0.8958]]}, "definitions": "The barrier for holes is the channel's valence edge less the insulator's, and that for electrons is the insulator's conduction edge less the channel's. By our own rule, the glass's valence edge passes over one filled level for every 20 anions, which in oxides usually puts it 0.2 to 0.7 eV under the highest, and with nitrogen can put it further. Its conduction edge passes over up to as many empty levels that are spread over fewer than ten atoms.", "run_times": ["r²SCAN and HSE06 on the channel in our DFT code, 2 runs (3 to 12 atoms): 8 to 30 s each on 16 vCPUs (AMD EPYC, Intel Xeon).", "melt, quench and vibrations of the glass with PET-MAD, 6 runs (107 atoms): 2,250 to 2,379 s each on 4 vCPUs (AMD EPYC).", "r²SCAN relaxation of the glass in our DFT code, 6 runs (107 atoms): 133 to 619 s each on 16 vCPUs (AMD EPYC, Intel Xeon).", "levels of the glass in our DFT code, once with HSE06 and twice with dielectric-dependent PBE0, 6 runs (107 atoms): 190 to 621 s each on 16 vCPUs (AMD EPYC, Intel Xeon).", "melt and quench of the film with PET-MAD, 16 runs (131 atoms): 972 to 2,315 s each on 4 vCPUs (AMD EPYC, Intel Xeon).", "relaxation of the sheet on the film with PET-MAD and D3, 16 runs (167 atoms): 292 to 710 s each on 4 vCPUs (AMD EPYC, Intel Xeon).", "r²SCAN+rVV10 relaxation of the stack in our DFT code, 16 runs (167 atoms): 60 to 296 s each on 16 vCPUs (AMD EPYC, Intel Xeon)."]}